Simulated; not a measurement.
{"formula": "SbSeI", "space_group": "Pnma", "property": "effective masses", "method": {"name": "r²SCAN+rVV10 without spin–orbit coupling or phonons, as the bare bands' conductivity masses, averaged over each edge's carriers at 300 K", "program": "The DFT code and BoltzTraP2 26.3.1", "known_error": "In our tests against HSE06 with spin–orbit coupling, r²SCAN's mean masses were 8% off for the electrons of 12 semiconductors and 13% off for the holes of nine, which were mostly too light."}, "notes": ["A carrier's mass is the harmonic mean over directions.", "The distance to the next band is the least at one k-point, among the states within 0.1 eV of the edge.", "Spin–orbit coupling on its heavy atoms can change the masses markedly.", "Coordinates of k are in the reciprocal axes of the conventional cell.", "The remaining notes are on the crystal's structure and ground state.", "The gap in r²SCAN+rVV10 is typically 20 to 30% too narrow, by our tests.", "With spin–orbit coupling a gap in r²SCAN+rVV10 is usually too narrow, so it needn't be nearer the real one than the gap without."], "structure": {"cell": {"a": 8.833, "b": 4.14, "c": 10.506}, "sites": [["Sb", "4c", 0.1151, 0.25, 0.1293], ["Se", "4c", 0.3355, 0.25, 0.4539], ["I", "4c", 0.0158, 0.25, 0.6744]], "relaxed_in": "r²SCAN+rVV10", "starting_structure": "a measured one from the Crystallography Open Database"}, "values": {"electron_mass_mₑ": 0.33, "electron_masses_by_direction_mₑ": {"along b": 0.2, "along c": 0.33, "along a": 1.0}, "electron_density_of_states_mass_mₑ": 1.0, "effective_density_of_conduction_states_at_300_K_per_cm3": 2.6e+19, "conduction_bottom_at": "near k = (0.37, 0, 0.43)", "distance_to_the_next_conduction_band_eV": 0.0, "hole_mass_mₑ": 1.2, "hole_masses_by_direction_mₑ": {"along c": 0.93, "along b": 1.4, "along a": 1.5}, "hole_density_of_states_mass_mₑ": 3.7, "effective_density_of_valence_states_at_300_K_per_cm3": 1.8e+20, "valence_top_at": "near k = (0, 0, 0.43)", "distance_to_the_next_valence_band_eV": 0.0}, "ground_state": {"method": "r²SCAN+rVV10", "program": "dft", "energy_above_hull_meV_per_atom": 0, "magnetic_order": "none"}, "run_times": {"this_property": ["r²SCAN+rVV10 single point with band energies, 6 runs (12 atoms, 36 k-points): from 10 s (bands at 36 k-points) to 28 s (bands at 320 k-points) on 16 vCPUs (AMD EPYC), summing to 2.1 min.", "r²SCAN+rVV10 single point with band energies (12 atoms, 36 k-points, bands at 2 k-points): 13 s on 4 vCPUs (AMD EPYC).", "BoltzTraP2, band interpolation and Boltzmann transport (12 atoms, 6 bands, 695 irreducible k-points): 10 s on 4 vCPUs (Intel Xeon).", "Together these used 36 vCPU-minutes."]}}